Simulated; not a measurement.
{"material": "amorphous SiO₂/largely crystalline HfO₂ with an oxide layer of Sc", "family": "dipole layers between amorphous silica and largely crystalline hafnia", "design": {"dopant": "Sc", "codopant": null, "share": 50}, "added_cations_1e14_per_cm2": {"Sc": 7.26}, "method": "Learned potentials made this structure. NEP89 quenched the two films, and PET-MAD relaxed them, and then, with every mass set to 25 u, melted the middle of the stack at 5000 K, held it at 3200 K for 4.5 ps, cooled it to 1400 K in 9 ps and then to 100 K, and relaxed it. r²SCAN at 500 eV (PAW, Γ point, dipole correction) then relaxed it for up to 12 steps, towards 0.12 eV/Å. Atoms tagged 0 stayed where the potentials put them, and those tagged 2 moved as one body. The undoped stacks' and crystalline oxides' values were calculated beforehand in the DFT code, with the same PAW files. A threshold shift is the vacuum step of a blank, which is the same stack with a layer of HfO₂, less this stack's.", "check_against_measurements": "This method missed its check: for six elements, differences between mean shifts were 0.32 V off, where 0.25 was allowed and predicting no change gives 0.44. That supports a large change's direction, and not its size. The other quantities are unchecked. Measured with Sc alone, in other stacks: −0.05 V for a whole film of its oxide, with fixed charge taken out (Adachi et al., ECS Transactions 11(4), 157, 2007).", "limits": "There is no silicon channel, gate metal or fixed charge, and the layer was put at the interface by hand. The potentials have no explicit long-range electrostatics. PET-MAD's energies favour large dipoles more than r²SCAN's do, so it probably exaggerates differences between layers. The slab's free faces can set its gap. The melt's height is fixed by an assumed volume for each oxide, which the added thickness mostly repeats.", "note": "This is one small glass. Its step scatters from glass to glass by 0.6 to 1.2 V, depending on the layer, so only the mean of many is a prediction. A state's shares are as the DFT code divides it among the atoms, and another division would give other shares.", "zero_of_the_shifts": "The blank only adds HfO₂ to HfO₂, which should shift nothing, yet its vacuum step lies 0.26 ± 0.05 V from that of the stack with no layer, for an unknown cause. So the zero of these shifts is unsure by about that much, and those from the blank were mostly more negative than the measured ones. This layer's mean shift is negative from the blank and positive from the stack with no layer, so the calculation doesn't show which way it moves a threshold.", "threshold_shift_of_all_cells_V": {"mean": -0.062, "standard_error": 0.065, "cells": 127, "mean_from_the_stack_with_no_layer": 0.209}, "r2SCAN": {"vacuum_step_hafnia_less_silica_eV": -0.078, "slab_gap_eV": 3.351, "highest_filled_state_shares": {"O": 0.96, "Si": 0.0, "Hf": 0.04, "Sc": 0.0}, "lowest_empty_state_shares": {"O": 0.32, "Si": 0.01, "Hf": 0.43, "Sc": 0.24}, "threshold_shift_V": -0.469, "largest_force_left_eV_per_angstrom": 0.119, "dopants": {"Sc": {"effective_coordination_number": 5.24, "oxygen_bond_angstrom": 2.109, "share_of_its_oxygens_on_Si": 0.55, "share_of_its_oxygens_on_Hf": 0.64}}, "Si_O_Si_bridges": 39, "oxygens_on_one_Si": 18, "O_O_bonds": 0}, "structure_from_the_learned_potentials": {"cell_angstrom": [10.5, 10.5, 29.0], "elements": "O O Si Si O O O O O Si O O O Si Si Si O O Si O Si O O Si O Si O Si O O O O O O O Si Si O Si O Si Si Si O O O Si Si O Si O O O O Si O O Si O O O O O O Si O O O O O Si O Hf O O O O Hf Hf Hf O O O O O Hf O Hf O Hf O O O O Hf Hf O O Hf O O O Hf Hf Hf O O O O Hf O O Hf O O Hf Hf O O O O O O O O Hf O Hf O O O O Hf O O O Hf Hf O Hf O O Hf O Sc Sc O O O O Sc O O O Sc Sc O O O O Sc Sc Sc O", "tags": "01011100010100111110101100111011011000000010000101000001101110110101001122121222111121212111222212121112122211222112112212211112111212212221121211111111111111111111", "positions_angstrom": [[4.548, 9.423, 6.448], [9.961, 3.689, 9.348], [1.286, 8.733, 9.057], [0.637, 2.686, 9.844], [0.258, 8.974, 12.662], [3.793, 1.551, 11.014], [8.358, 1.677, 8.618], [8.595, 7.397, 7.911], [8.01, 4.345, 7.723], [4.019, 5.776, 10.342], [7.079, 8.586, 5.958], [0.083, 2.234, 11.293], [4.397, 6.359, 8.835], [4.321, 5.8, 7.338], [4.506, 8.164, 12.141], [4.322, 0.574, 12.179], [2.896, 2.289, 15.367], [9.152, 6.129, 15.727], [8.873, 5.716, 11.858], [0.946, 1.65, 8.6], [9.346, 7.32, 9.357], [2.76, 8.645, 8.369], [6.488, 1.017, 10.09], [6.524, 2.534, 13.46], [8.089, 6.135, 5.732], [7.242, 4.876, 6.378], [5.005, 7.854, 13.643], [3.586, 2.775, 9.956], [2.967, 8.436, 11.898], [6.336, 0.711, 5.476], [2.534, 5.972, 10.955], [4.966, 6.72, 11.393], [6.229, 2.314, 7.515], [6.866, 7.059, 15.293], [0.799, 6.03, 17.269], [0.662, 1.818, 6.989], [0.393, 9.435, 6.382], [3.767, 2.085, 8.45], [6.037, 2.273, 5.918], [2.039, 2.406, 6.413], [8.977, 3.139, 8.187], [6.831, 1.205, 8.516], [9.529, 2.63, 12.469], [0.237, 0.528, 6.083], [6.647, 10.227, 7.895], [4.456, 2.57, 5.777], [3.451, 2.866, 7.032], [10.195, 9.51, 11.232], [1.895, 8.942, 5.94], [10.475, 6.799, 18.538], [9.952, 2.892, 6.904], [6.951, 3.549, 5.406], [3.434, 4.455, 7.314], [9.718, 8.455, 5.789], [8.378, 7.651, 6.324], [4.43, 4.16, 10.277], [2.076, 3.33, 10.111], [3.227, 8.516, 6.795], [9.297, 0.244, 11.728], [9.615, 8.055, 17.899], [9.116, 4.156, 12.184], [3.613, 6.975, 6.468], [6.12, 4.0, 13.101], [7.61, 6.302, 12.694], [6.135, 9.835, 6.397], [9.107, 8.639, 10.339], [0.512, 7.299, 9.233], [8.825, 6.071, 10.261], [0.296, 9.447, 7.995], [5.799, 5.492, 6.772], [10.305, 5.128, 16.229], [1.078, 9.637, 10.375], [1.571, 0.14, 22.064], [5.406, 8.895, 21.585], [4.129, 7.333, 19.333], [0.203, 0.144, 23.537], [7.044, 2.193, 17.834], [9.408, 1.89, 23.164], [1.571, 7.141, 22.063], [9.408, 8.889, 23.167], [5.062, 10.409, 15.726], [5.149, 9.657, 11.688], [1.287, 2.124, 17.634], [9.775, 8.763, 15.191], [5.451, 7.144, 23.543], [6.774, 0.804, 16.434], [8.263, 0.14, 23.593], [5.266, 5.643, 19.488], [2.683, 1.89, 21.781], [8.196, 3.953, 18.392], [4.432, 2.11, 17.743], [3.321, 4.593, 17.179], [0.204, 7.143, 23.538], [8.263, 3.641, 23.591], [4.156, 8.889, 23.168], [6.82, 7.141, 22.069], [1.009, 4.538, 15.308], [0.156, 5.396, 21.58], [2.462, 8.952, 19.227], [7.931, 1.891, 21.781], [3.722, 7.602, 16.332], [0.85, 0.363, 15.366], [9.607, 10.386, 13.98], [1.571, 3.641, 22.064], [2.773, 6.018, 15.765], [8.262, 7.14, 23.594], [5.452, 0.142, 23.542], [7.932, 5.392, 21.78], [10.19, 2.085, 13.841], [5.642, 2.084, 19.433], [7.934, 8.89, 21.781], [5.452, 3.642, 23.543], [4.155, 5.39, 23.169], [9.268, 3.004, 19.581], [1.494, 3.377, 19.917], [4.156, 1.889, 23.17], [10.375, 9.731, 16.941], [6.669, 7.124, 19.912], [0.157, 8.895, 21.581], [5.405, 5.395, 21.586], [9.676, 0.477, 18.238], [0.203, 3.642, 23.536], [3.011, 3.641, 23.591], [1.711, 9.25, 17.449], [1.531, 0.105, 19.951], [0.218, 1.712, 19.428], [6.74, 3.732, 19.915], [6.82, 0.14, 22.07], [6.522, 0.24, 19.879], [6.574, 8.797, 17.46], [6.551, 5.405, 17.852], [3.011, 0.14, 23.592], [1.531, 7.122, 12.309], [0.156, 1.895, 21.579], [2.684, 8.891, 21.777], [8.492, 0.482, 15.636], [9.407, 5.39, 23.166], [6.82, 3.641, 22.069], [5.405, 1.896, 21.585], [2.801, 3.218, 18.47], [4.11, 9.988, 18.981], [3.01, 7.14, 23.591], [5.703, 8.912, 19.396], [2.683, 5.391, 21.779], [5.856, 5.917, 13.675], [7.762, 6.982, 17.297], [9.166, 5.796, 18.659], [4.379, 5.102, 14.91], [10.079, 6.507, 12.584], [7.952, 1.999, 12.759], [5.349, 8.394, 15.692], [4.283, 3.783, 19.709], [2.114, 6.712, 14.041], [3.299, 0.278, 13.352], [4.477, 3.336, 15.92], [0.767, 2.476, 15.683], [7.922, 9.367, 13.365], [6.317, 2.338, 15.096], [1.119, 7.263, 19.585], [9.588, 3.756, 16.765], [2.988, 0.323, 15.269], [8.596, 7.49, 14.162], [7.221, 0.114, 11.71], [5.688, 1.28, 12.79]]}, "structure_after_r2SCAN": {"cell_angstrom": [10.5, 10.5, 29.0], "elements": "O O Si Si O O O O O Si O O O Si Si Si O O Si O Si O O Si O Si O Si O O O O O O O Si Si O Si O Si Si Si O O O Si Si O Si O O O O Si O O Si O O O O O O Si O O O O O Si O Hf O O O O Hf Hf Hf O O O O O Hf O Hf O Hf O O O O Hf Hf O O Hf O O O Hf Hf Hf O O O O Hf O O Hf O O Hf Hf O O O O O O O O Hf O Hf O O O O Hf O O O Hf Hf O Hf O O Hf O Sc Sc O O O O Sc O O O Sc Sc O O O O Sc Sc Sc O", "tags": "01011100010100111110101100111011011000000010000101000001101110110101001122121222111121212111222212121112122211222112112212211112111212212221121211111111111111111111", "positions_angstrom": [[4.548, 9.423, 6.448], [9.985, 3.694, 9.324], [1.286, 8.733, 9.057], [0.675, 2.707, 9.813], [0.168, 8.82, 12.585], [3.745, 1.529, 10.996], [8.358, 1.677, 8.618], [8.595, 7.397, 7.911], [8.01, 4.345, 7.723], [4.055, 5.72, 10.331], [7.079, 8.586, 5.958], [0.161, 2.207, 11.244], [4.397, 6.359, 8.835], [4.321, 5.8, 7.338], [4.515, 8.129, 12.018], [4.309, 0.493, 12.097], [3.03, 2.162, 15.059], [9.362, 6.114, 15.451], [8.92, 5.608, 11.716], [0.946, 1.65, 8.6], [9.352, 7.309, 9.334], [2.76, 8.645, 8.369], [6.448, 1.045, 10.065], [6.539, 2.46, 13.326], [8.089, 6.135, 5.732], [7.242, 4.876, 6.378], [4.995, 7.826, 13.525], [3.602, 2.762, 9.95], [2.99, 8.354, 11.663], [6.336, 0.711, 5.476], [2.598, 5.866, 11.008], [5.036, 6.67, 11.329], [6.229, 2.314, 7.515], [7.008, 6.998, 15.058], [1.066, 6.01, 16.881], [0.662, 1.818, 6.989], [0.393, 9.435, 6.382], [3.767, 2.085, 8.45], [6.037, 2.273, 5.918], [2.039, 2.406, 6.413], [8.977, 3.139, 8.187], [6.831, 1.205, 8.516], [9.515, 2.548, 12.342], [0.237, 0.528, 6.083], [6.647, 10.227, 7.895], [4.456, 2.57, 5.777], [3.451, 2.866, 7.032], [10.174, 9.477, 11.191], [1.895, 8.942, 5.94], [10.825, 6.725, 18.234], [9.952, 2.892, 6.904], [6.951, 3.549, 5.406], [3.434, 4.455, 7.314], [9.718, 8.455, 5.789], [8.378, 7.651, 6.324], [4.492, 4.118, 10.243], [2.106, 3.372, 10.053], [3.227, 8.516, 6.795], [9.334, 0.252, 11.666], [9.953, 7.999, 17.68], [9.018, 4.034, 11.994], [3.613, 6.975, 6.468], [6.156, 3.933, 12.964], [7.686, 6.275, 12.511], [6.135, 9.835, 6.397], [9.077, 8.624, 10.296], [0.512, 7.299, 9.233], [8.845, 6.012, 10.142], [0.296, 9.447, 7.995], [5.799, 5.492, 6.772], [10.55, 5.113, 15.844], [1.064, 9.644, 10.362], [2.07, 0.116, 21.726], [5.905, 8.87, 21.247], [4.55, 7.309, 19.114], [0.702, 0.12, 23.199], [7.41, 2.179, 17.574], [9.907, 1.865, 22.826], [2.07, 7.116, 21.725], [9.907, 8.864, 22.829], [5.067, 10.296, 15.511], [5.162, 9.606, 11.55], [1.597, 2.043, 17.327], [9.7, 8.804, 15.113], [5.95, 7.119, 23.205], [6.707, 0.709, 16.343], [8.762, 0.115, 23.254], [5.685, 5.622, 19.186], [3.182, 1.866, 21.442], [8.557, 3.894, 18.047], [4.848, 1.987, 17.382], [3.464, 4.449, 16.839], [0.703, 7.118, 23.199], [8.762, 3.616, 23.253], [4.654, 8.864, 22.83], [7.319, 7.116, 21.731], [1.225, 4.533, 14.89], [0.655, 5.372, 21.242], [2.874, 8.914, 18.786], [8.43, 1.866, 21.442], [3.986, 7.462, 16.322], [0.84, 0.351, 15.123], [9.533, 10.444, 13.917], [2.07, 3.616, 21.725], [2.925, 6.031, 15.589], [8.761, 7.115, 23.256], [5.95, 0.118, 23.203], [8.431, 5.367, 21.442], [10.171, 2.101, 13.738], [6.063, 2.117, 19.132], [8.433, 8.865, 21.443], [5.951, 3.618, 23.205], [4.654, 5.365, 22.831], [9.7, 3.009, 19.23], [1.946, 3.31, 19.599], [4.655, 1.864, 22.832], [10.64, 9.68, 16.736], [7.136, 7.122, 19.501], [0.656, 8.87, 21.242], [5.904, 5.37, 21.248], [9.983, 0.406, 18.041], [0.702, 3.617, 23.197], [3.51, 3.617, 23.253], [2.103, 9.373, 16.989], [2.001, 0.058, 19.582], [0.585, 1.668, 19.131], [7.168, 3.745, 19.618], [7.319, 0.115, 21.731], [6.901, 0.225, 19.531], [6.871, 8.881, 17.129], [6.914, 5.369, 17.532], [3.51, 0.115, 23.254], [1.558, 7.101, 12.272], [0.655, 1.871, 21.24], [3.183, 8.866, 21.439], [8.356, 0.517, 15.398], [9.906, 5.366, 22.827], [7.318, 3.616, 21.731], [5.904, 1.871, 21.247], [3.187, 3.052, 18.142], [4.52, 9.914, 18.533], [3.509, 7.116, 23.252], [6.098, 8.893, 19.107], [3.182, 5.366, 21.44], [5.936, 5.904, 13.463], [8.065, 6.978, 17.057], [9.532, 5.726, 18.361], [4.393, 5.107, 14.568], [10.18, 6.302, 12.442], [7.952, 1.889, 12.66], [5.511, 8.325, 15.51], [4.704, 3.767, 19.297], [2.116, 7.0, 14.055], [3.306, 0.068, 13.236], [4.567, 3.3, 15.475], [0.968, 2.475, 15.392], [7.901, 9.308, 13.182], [6.334, 2.278, 14.938], [1.555, 7.215, 19.163], [9.902, 3.723, 16.412], [3.03, 0.16, 15.187], [8.708, 7.481, 13.934], [7.21, 0.036, 11.638], [5.673, 1.207, 12.694]]}, "run_times": ["melt and quench of 2 cells with the learned potential PET-MAD, 64 runs (164 atoms): 3,988 to 5,623 s each on 4 vCPUs (AMD EPYC).", "r²SCAN relaxation, 127 runs (164 atoms): 100 to 1,087 s each on 16 vCPUs (AMD EPYC, Intel Xeon).", "HSE06 single point, 4 runs (164 atoms): 388 to 533 s each on 16 vCPUs (AMD EPYC)."]}